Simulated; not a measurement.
{"formula": "BaAg2Sn2", "space_group": "I4/mmm", "property": "Bader charges", "method": {"name": "r²SCAN, with Bader's analysis of the density", "program": "our DFT code", "known_error": "In our tests on over 100 crystals, our DFT code's and VASP's mean charges of an element differed by 0.01 e in the median, and by about 0.3 e at most, in perchlorates, where our DFT code's match a calculation with all the electrons."}, "notes": ["A Bader charge is not an oxidation state: in a salt it's usually smaller, and in an alloy it also counts how the atoms share the space.", "Our own script averages the atoms' charges, and gives any maximum of the density on a bond between two like atoms of a non-metal or metalloid to those atoms.", "Electrons between the atoms, as in an electride, count as an atom's unless the density has a maximum there.", "The values leave out spin–orbit coupling.", "The remaining notes are on the crystal's structure and ground state.", "A crystal with this formula and space group has been made, but this one began from another, predicted structure, and needn't have the same arrangement of atoms."], "structure": {"cell": {"a": 4.812, "c": 11.756}, "sites": [["Ba", "2a", 0, 0, 0], ["Ag", "4e", 0, 0, 0.3813], ["Sn", "4d", 0, 0.5, 0.25]], "relaxed_in": "r²SCAN", "starting_structure": "a calculated one from the Alexandria database"}, "values": {"mean_charges_e": {"Ba": 1.3, "Ag": -0.55, "Sn": -0.1}, "mean_basin_volumes_Å3": {"Ba": 28.4, "Ag": 25.5, "Sn": 28.3}}, "ground_state": {"method": "r²SCAN", "program": "our DFT code", "energy_above_hull_meV_per_atom": 94, "magnetic_order": "none"}, "notes_on_the_results": {"notes": ["The remaining notes are on the crystal's structure and ground state.", "The crystal lies 94 meV per atom above another structure of this formula, a measured one (COD 7209364) in space group I4/mmm too but with its atoms arranged differently."]}, "run_times": {"this_property": ["Our DFT code, r²SCAN single point with Bader charges (5 atoms, 600 k-points): 21 s on 4 vCPUs (Intel Xeon)."]}}